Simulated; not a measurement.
{"formula": "BaMg5As4", "space_group": "P-3m1", "property": "point defect", "of": {"defect": "K on Ba's site"}, "method": {"name": "DD-RSH-CAM supercell at one k-point, with the atoms held where r²SCAN left them after a search in PBEsol, and corrected for its size", "program": "VASP 6.6.1, with our DFT code for the band gap and the permittivities, and pydefect 0.10.1 for the correction", "known_error": "Four deep acceptors' levels were 0.4 to 1.2 eV deeper than measured."}, "notes": ["Charges from +1 to −1 were calculated, in a supercell of 70 atoms whose images lie 11.6 Å apart. There, at one mean-value k-point, away from Γ, VASP relaxed eight defect structures with PBEsol, and then, with r²SCAN, the best at each charge that the defect held. A relaxation stops, often at its first step in the second functional, once it is predicted to gain under 4 meV more in the first or 8 meV in the second, and that gain is counted. One that runs out of steps may have up to 50 meV left. The size correction (after Kumagai and Oba) uses a static permittivity of 19.5 to 19.7 by axis.", "Only the nearest neighbours are listed, so longer bonds may be left out.", "A shallow level's depth isn't the hybrid's own, since the model takes its mass and permittivity from the study in r²SCAN.", "The remaining notes are on the crystal's structure and ground state.", "The gap in r²SCAN is typically 20 to 30% too narrow, by our tests."], "caution": "Some of these results are doubtful; see the notes after them.", "values": {"host_band_gap_eV": 1.48, "stable_charges": [0, -1], "transition_levels": [{"charges": "0/-1", "above_valence_band_eV": 0.01, "below_conduction_band_eV": 1.47, "kind": "shallow acceptor"}]}, "structure": {"cell": {"a": 4.373, "c": 14.499}, "sites": [["Ba", "1a", 0, 0, 0], ["Mg", "1b", 0, 0, 0.5], ["Mg", "2d", "1/3", "2/3", 0.2051], ["Mg", "2d", "1/3", "2/3", 0.6627], ["As", "2d", "1/3", "2/3", 0.3931], ["As", "2d", "1/3", "2/3", 0.8507]], "relaxed_in": "r²SCAN", "starting_structure": "a calculated one, made by putting other elements into a structure from the Materials Project or the Crystallography Open Database and relaxing it with the learned potential PET-OMat"}, "ground_state": {"method": "r²SCAN", "program": "our DFT code", "energy_above_hull_meV_per_atom": 27, "magnetic_order": "none"}, "notes_on_the_results": {"notes": ["VASP then ran DD-RSH-CAM on two of the defect's structures and on the perfect cell, with the atoms held. Those are the states that were stable in r²SCAN or might become so, and the hybrid hasn't tested any other charge. The valence-band top is the perfect cell's highest level, moved by r²SCAN's step from its k-point to the true top, and the gap of 1.5 eV is DD-RSH-CAM's by our DFT code. DD-RSH-CAM's share of exact exchange falls from 100% at short range to 12% at long range, which is the inverse of the crystal's electronic permittivity, and is half way between at 0.4 Å.", "As the Fermi level rises through the gap, the defect's charge goes from 0 to −1. (0/−1) is shallow: no deeper state of its hole was found, and a hydrogen-like model with a calculated band mass of 0.32 free-electron masses binds it by roughly 0.011 eV. No positive state was found to be stable in the gap.", "Counting from the valence-band top, the study from r²SCAN's energies, in HSE06's gap of 1.4 eV, has (0/−1) shallow, about 0.011 eV from the valence-band top by a hydrogen-like model.", "At a charge of −1, it has 6 As at 3.37 Å and 6 Mg at 3.89 Å, where Ba had 6 As at 3.33 Å and 6 Mg at 3.90 Å.", "In DD-RSH-CAM some of the charge is in a band at a charge of 0, so that state is left out.", "These further numbers aren't settled. A state at a charge of 0 isn't counted, since some of the charge is in a band. If it is counted, then by DD-RSH-CAM's own states, at 0 and −1, (0/−1) lies 0.05 eV above the valence-band top. The energy of so spread a hole depends on the cell. At its one k-point, the perfect crystal's highest filled level lies 0.25 eV below the valence-band top, and the hole gains up to 0.18 eV by exchange with itself."]}, "run_times": {"this_property": ["Our DFT code, r²SCAN DFPT permittivity and Born charges with their ground state (10 atoms, 72 k-points, 300-point k-mesh for the density and further k-points of its own for the field's response): 36 s on 16 vCPUs (AMD EPYC).", "Our DFT code, RPA@r²SCAN dielectric matrix at one q-point with its ground state (10 atoms, 4 k-points, 1,002 empty bands, 150 eV screening cutoff): 27 s on 16 vCPUs (AMD EPYC).", "Our DFT code, DD-RSH-CAM single point (10 atoms, 72 k-points): 38 s on 16 vCPUs (Intel Xeon).", "Our DFT code, DD-RSH-CAM's screened stand-in single point with band energies (10 atoms, 72 k-points, bands at 1 k-point): 56 s on 16 vCPUs (AMD EPYC).", "Our DFT code, r²SCAN single point (10 atoms, 54 k-points): 6 s on 4 vCPUs (AMD EPYC).", "Our DFT code, HSE06 single point with band energies (10 atoms, 72 k-points, bands at 1 k-point): 47 s on 16 vCPUs (AMD EPYC).", "Our DFT code, r²SCAN single point with band energies (10 atoms, 98 k-points, bands at 4 k-points): 7 s on 4 vCPUs (AMD EPYC).", "Our DFT code, r²SCAN DFPT Γ-point phonons, permittivity and Born charges with their ground state (10 atoms, 72 k-points, 300-point k-mesh for the density and further k-points of its own for the field's response): 47 s on 16 vCPUs (AMD EPYC).", "pydefect, finite-size charge corrections, 9 runs: 2 to 3 s each on 4 vCPUs, summing to 20 s.", "Its runs, timed or not, include those on the perfect crystal, and the semilocal search for the defect's structures."]}}